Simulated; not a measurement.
{"material": "amorphous Sm₀.₆Lu₀.₄O₁.₀₉N₀.₂₇ on 4H-SiC", "family": "amorphous insulators on GaN and silicon carbide", "design": {"channel": "4H-SiC", "host": "Sm", "guest": "Lu", "share": 0.4, "nitrogen": 0.2}, "what": "one periodic stack of amorphous Sm₀.₆Lu₀.₄O₁.₀₉N₀.₂₇ and 4H-SiC(0001), with two interfaces", "formula": "Lu16Sm24C120H24N14O51Si120", "method": "Quenched from the melt with the learned potential PET-MAD, and partly relaxed in r²SCAN (our DFT code) with the channel's inner planes held. The barriers use this stack's line-up, HSE06 edges for the channel, and dielectric-dependent PBE0 edges for the vibrating glass. The channel is two mirrored halves, whose backs are capped with hydrogen and face each other across a gap.", "check_against_measurements": {"summary": "Barriers for holes were compared with 18 photoemission values from three groups, mostly of simple oxides on GaN. A change of insulator within one group's values was 0.63 eV off, against 1.03 eV for predicting no change, but among the metal oxides alone it was hardly better than predicting no change. Barriers for electrons failed the same check (1.6 eV off, no better than no change), and oxynitrides, the interface's own dipole and the other properties are unchecked.", "properties": {"barrier for holes": {"bar": "missed, with an error in a change of 0.63 eV, where 0.5 was allowed and predicting no change gives 1.03", "least_change_taken_as_resolved": "0.65 eV"}}, "failed": {"barrier for electrons": "an error in a change of 1.63 eV, against a bar of 0.50 and 1.60 for predicting no change"}}, "known_limit": "Against 12 measured cases on GaN and SiC, ten of this method's conduction edges were within about 0.8 eV, as often high as low. MgO's was about 3 eV too low, and that of an oxide of Al and Ti 1.5 eV too high. So a change in the barrier for electrons between insulators was no better than predicting none. Where our DFT code holds a lanthanide's 4f shell in the core, it uses pslibrary's PAW files with an added f projector. That projector was set by agreement with VASP, so a repeat in VASP isn't wholly independent.", "caveats": ["The learned potential treated Sm as Y. DFT has Sm with its 4f shell in the core, so the edges leave out any 4f levels.", "By our own rule, a cell is partly crystallised if its cations' strongest Bragg peak is over half a perfect crystal's. Glassy ones have 0.15 to 0.4 of it, and some lie between.", "The hybrid's gaps of these glasses can miss those of real films by about 2 eV either way. Silica's is 9.9 eV against a measured 8.9 (Afanas'ev and Stesmans, 2000), and MgO's barriers on GaN are 2.3 eV for holes and 0.1 for electrons, against a measured 1.2 and 2.8 (Supardan and colleagues, 2019)."], "quench_ps": 13.8, "partly_crystallised": false, "strongest_bragg_peak_of_the_cations": 0.352, "barriers_ev": {"electrons": 0.552, "holes": -0.029}, "r2scan_gap_at_one_k_point_ev": 0.828, "largest_force_left_ev_angstrom": 0.408, "structure_from_learned_potential": {"lattice_angstrom": [[9.228, 5.328, 0.0], [-9.228, 5.328, 0.0], [0.0, 0.0, 47.207]], "sites_fractional": [["Si", 0.0008, 0.5013, 0.5782], ["Si", 0.169, 0.8353, 0.5822], ["Si", 0.9995, 0.0018, 0.5832], ["Si", 0.1633, 0.3306, 0.581], ["Si", 0.3333, 0.6613, 0.5799], ["Si", 0.339, 0.1672, 0.5815], ["Si", 0.4948, 0.4974, 0.5818], ["Si", 0.6659, 0.831, 0.5816], ["Si", 0.4992, 0.9984, 0.58], ["Si", 0.6698, 0.3416, 0.5802], ["Si", 0.8347, 0.67, 0.5807], ["Si", 0.8277, 0.1677, 0.5814], ["C", 0.1692, 0.6682, 0.5672], ["C", 0.3343, 0.9996, 0.567], ["C", 0.1674, 0.1648, 0.5685], ["C", 0.3306, 0.496, 0.5667], ["C", 0.5002, 0.8315, 0.5675], ["C", 0.5005, 0.3358, 0.5673], ["C", 0.6645, 0.6648, 0.5679], ["C", 0.8325, 0.0006, 0.5685], ["C", 0.6641, 0.1689, 0.5672], ["C", 0.8358, 0.5049, 0.5664], ["C", 0.0013, 0.8366, 0.5682], ["C", 0.9967, 0.3315, 0.5673], ["Si", 0.167, 0.667, 0.5271], ["Si", 0.3333, 1.0, 0.5274], ["Si", 0.1667, 0.1658, 0.528], ["Si", 0.333, 0.499, 0.5271], ["Si", 0.5002, 0.833, 0.5273], ["Si", 0.4997, 0.3337, 0.5274], ["Si", 0.666, 0.6663, 0.5277], ["Si", 0.8334, 0.9999, 0.528], ["Si", 0.6659, 0.1669, 0.5273], ["Si", 0.8339, 0.5009, 0.5267], ["Si", 0.0004, 0.8346, 0.5279], ["Si", 0.9993, 0.3329, 0.5272], ["C", 0.1667, 0.5, 0.514], ["C", 0.3333, 0.8333, 0.514], ["C", 0.1667, 1.0, 0.514], ["C", 0.3333, 0.3333, 0.514], ["C", 0.5, 0.6667, 0.514], ["C", 0.5, 0.1667, 0.514], ["C", 0.6667, 0.5, 0.514], ["C", 0.8333, 0.8333, 0.514], ["C", 0.6667, 1.0, 0.514], ["C", 0.8333, 0.3333, 0.514], ["C", 0.0, 0.6667, 0.514], ["C", 0.0, 0.1667, 0.514], ["Si", 0.1667, 0.5, 0.4738], ["Si", 0.3333, 0.8333, 0.4738], ["Si", 0.1667, 1.0, 0.4738], ["Si", 0.3333, 0.3333, 0.4738], ["Si", 0.5, 0.6667, 0.4738], ["Si", 0.5, 0.1667, 0.4738], ["Si", 0.6667, 0.5, 0.4738], ["Si", 0.8333, 0.8333, 0.4738], ["Si", 0.6667, 1.0, 0.4738], ["Si", 0.8333, 0.3333, 0.4738], ["Si", 0.0, 0.6667, 0.4738], ["Si", 0.0, 0.1667, 0.4738], ["C", 0.1667, 0.6667, 0.4605], ["C", 0.3333, 0.0, 0.4605], ["C", 0.1667, 0.1667, 0.4605], ["C", 0.3333, 0.5, 0.4605], ["C", 0.5, 0.8333, 0.4605], ["C", 0.5, 0.3333, 0.4605], ["C", 0.6667, 0.6667, 0.4605], ["C", 0.8333, 0.0, 0.4605], ["C", 0.6667, 0.1667, 0.4605], ["C", 0.8333, 0.5, 0.4605], ["C", 0.0, 0.8333, 0.4605], ["C", 0.0, 0.3333, 0.4605], ["Si", 0.1667, 0.6667, 0.4205], ["Si", 0.3333, 0.0, 0.4205], ["Si", 0.1667, 0.1667, 0.4205], ["Si", 0.3333, 0.5, 0.4205], ["Si", 0.5, 0.8333, 0.4205], ["Si", 0.5, 0.3333, 0.4205], ["Si", 0.6667, 0.6667, 0.4205], ["Si", 0.8333, 0.0, 0.4205], ["Si", 0.6667, 0.1667, 0.4205], ["Si", 0.8333, 0.5, 0.4205], ["Si", 0.0, 0.8333, 0.4205], ["Si", 0.0, 0.3333, 0.4205], ["C", 1.0, 0.5, 0.4073], ["C", 0.1667, 0.8333, 0.4073], ["C", 0.0, 0.0, 0.4073], ["C", 0.1667, 0.3333, 0.4073], ["C", 0.3333, 0.6667, 0.4073], ["C", 0.3333, 0.1667, 0.4073], ["C", 0.5, 0.5, 0.4073], ["C", 0.6667, 0.8333, 0.4073], ["C", 0.5, 1.0, 0.4073], ["C", 0.6667, 0.3333, 0.4073], ["C", 0.8333, 0.6667, 0.4073], ["C", 0.8333, 0.1667, 0.4073], ["Si", 1.0, 0.5, 0.3672], ["Si", 0.1667, 0.8333, 0.3672], ["Si", 0.0, 0.0, 0.3672], ["Si", 0.1667, 0.3333, 0.3672], ["Si", 0.3333, 0.6667, 0.3672], ["Si", 0.3333, 0.1667, 0.3672], ["Si", 0.5, 0.5, 0.3672], ["Si", 0.6667, 0.8333, 0.3672], ["Si", 0.5, 1.0, 0.3672], ["Si", 0.6667, 0.3333, 0.3672], ["Si", 0.8333, 0.6667, 0.3672], ["Si", 0.8333, 0.1667, 0.3672], ["C", 0.1667, 0.6667, 0.3538], ["C", 0.3333, 0.0, 0.3538], ["C", 0.1667, 0.1667, 0.3538], ["C", 0.3333, 0.5, 0.3538], ["C", 0.5, 0.8333, 0.3538], ["C", 0.5, 0.3333, 0.3538], ["C", 0.6667, 0.6667, 0.3538], ["C", 0.8333, 0.0, 0.3538], ["C", 0.6667, 0.1667, 0.3538], ["C", 0.8333, 0.5, 0.3538], ["C", 0.0, 0.8333, 0.3538], ["C", 0.0, 0.3333, 0.3538], ["H", 0.1667, 0.6667, 0.3311], ["H", 0.3333, 0.0, 0.3311], ["H", 0.1667, 0.1667, 0.3311], ["H", 0.3333, 0.5, 0.3311], ["H", 0.5, 0.8333, 0.3311], ["H", 0.5, 0.3333, 0.3311], ["H", 0.6667, 0.6667, 0.3311], ["H", 0.8333, 0.0, 0.3311], ["H", 0.6667, 0.1667, 0.3311], ["H", 0.8333, 0.5, 0.3311], ["H", 0.0, 0.8333, 0.3311], ["H", 0.0, 0.3333, 0.3311], ["Si", 0.9982, 0.5021, 0.007], ["Si", 0.1677, 0.8355, 0.9986], ["Si", 0.9989, 0.0024, 0.9988], ["Si", 0.1676, 0.337, 0.9989], ["Si", 0.3362, 0.6659, 0.9989], ["Si", 0.3273, 0.1696, 0.0002], ["Si", 0.5, 0.5011, 0.0008], ["Si", 0.6664, 0.8329, 0.0032], ["Si", 0.4993, 0.0025, 0.9982], ["Si", 0.6623, 0.3325, 0.9958], ["Si", 0.8325, 0.6786, 0.999], ["Si", 0.8307, 0.1742, 0.9981], ["C", 0.1689, 0.669, 0.0126], ["C", 0.3326, 0.0013, 0.0123], ["C", 0.1617, 0.1694, 0.0135], ["C", 0.3324, 0.5009, 0.0134], ["C", 0.4979, 0.8352, 0.0128], ["C", 0.4992, 0.3338, 0.013], ["C", 0.6646, 0.667, 0.0149], ["C", 0.8333, 0.0043, 0.0125], ["C", 0.6632, 0.1689, 0.0124], ["C", 0.8306, 0.5036, 0.0114], ["C", 0.0036, 0.8383, 0.013], ["C", 0.0008, 0.3359, 0.0133], ["Si", 0.1678, 0.6677, 0.0537], ["Si", 0.3335, 0.0006, 0.0527], ["Si", 0.1658, 0.1671, 0.0532], ["Si", 0.3332, 0.4999, 0.0532], ["Si", 0.5001, 0.8339, 0.0533], ["Si", 0.5001, 0.3328, 0.0528], ["Si", 0.6664, 0.6668, 0.0541], ["Si", 0.8332, 0.0006, 0.0531], ["Si", 0.6652, 0.1669, 0.0525], ["Si", 0.8317, 0.5001, 0.0532], ["Si", 0.0012, 0.835, 0.0529], ["Si", 0.0001, 0.3328, 0.0538], ["C", 0.1667, 0.5, 0.0666], ["C", 0.3333, 0.8333, 0.0666], ["C", 0.1667, 1.0, 0.0666], ["C", 0.3333, 0.3333, 0.0666], ["C", 0.5, 0.6667, 0.0666], ["C", 0.5, 0.1667, 0.0666], ["C", 0.6667, 0.5, 0.0666], ["C", 0.8333, 0.8333, 0.0666], ["C", 0.6667, 1.0, 0.0666], ["C", 0.8333, 0.3333, 0.0666], ["C", 0.0, 0.6667, 0.0666], ["C", 0.0, 0.1667, 0.0666], ["Si", 0.1667, 0.5, 0.1067], ["Si", 0.3333, 0.8333, 0.1067], ["Si", 0.1667, 1.0, 0.1067], ["Si", 0.3333, 0.3333, 0.1067], ["Si", 0.5, 0.6667, 0.1067], ["Si", 0.5, 0.1667, 0.1067], ["Si", 0.6667, 0.5, 0.1067], ["Si", 0.8333, 0.8333, 0.1067], ["Si", 0.6667, 1.0, 0.1067], ["Si", 0.8333, 0.3333, 0.1067], ["Si", 0.0, 0.6667, 0.1067], ["Si", 0.0, 0.1667, 0.1067], ["C", 0.1667, 0.6667, 0.12], ["C", 0.3333, 0.0, 0.12], ["C", 0.1667, 0.1667, 0.12], ["C", 0.3333, 0.5, 0.12], ["C", 0.5, 0.8333, 0.12], ["C", 0.5, 0.3333, 0.12], ["C", 0.6667, 0.6667, 0.12], ["C", 0.8333, 0.0, 0.12], ["C", 0.6667, 0.1667, 0.12], ["C", 0.8333, 0.5, 0.12], ["C", 0.0, 0.8333, 0.12], ["C", 0.0, 0.3333, 0.12], ["Si", 0.1667, 0.6667, 0.16], ["Si", 0.3333, 0.0, 0.16], ["Si", 0.1667, 0.1667, 0.16], ["Si", 0.3333, 0.5, 0.16], ["Si", 0.5, 0.8333, 0.16], ["Si", 0.5, 0.3333, 0.16], ["Si", 0.6667, 0.6667, 0.16], ["Si", 0.8333, 0.0, 0.16], ["Si", 0.6667, 0.1667, 0.16], ["Si", 0.8333, 0.5, 0.16], ["Si", 0.0, 0.8333, 0.16], ["Si", 0.0, 0.3333, 0.16], ["C", 1.0, 0.5, 0.1732], ["C", 0.1667, 0.8333, 0.1732], ["C", 0.0, 0.0, 0.1732], ["C", 0.1667, 0.3333, 0.1732], ["C", 0.3333, 0.6667, 0.1732], ["C", 0.3333, 0.1667, 0.1732], ["C", 0.5, 0.5, 0.1732], ["C", 0.6667, 0.8333, 0.1732], ["C", 0.5, 1.0, 0.1732], ["C", 0.6667, 0.3333, 0.1732], ["C", 0.8333, 0.6667, 0.1732], ["C", 0.8333, 0.1667, 0.1732], ["Si", 1.0, 0.5, 0.2133], ["Si", 0.1667, 0.8333, 0.2133], ["Si", 0.0, 0.0, 0.2133], ["Si", 0.1667, 0.3333, 0.2133], ["Si", 0.3333, 0.6667, 0.2133], ["Si", 0.3333, 0.1667, 0.2133], ["Si", 0.5, 0.5, 0.2133], ["Si", 0.6667, 0.8333, 0.2133], ["Si", 0.5, 1.0, 0.2133], ["Si", 0.6667, 0.3333, 0.2133], ["Si", 0.8333, 0.6667, 0.2133], ["Si", 0.8333, 0.1667, 0.2133], ["C", 0.1667, 0.6667, 0.2267], ["C", 0.3333, 0.0, 0.2267], ["C", 0.1667, 0.1667, 0.2267], ["C", 0.3333, 0.5, 0.2267], ["C", 0.5, 0.8333, 0.2267], ["C", 0.5, 0.3333, 0.2267], ["C", 0.6667, 0.6667, 0.2267], ["C", 0.8333, 0.0, 0.2267], ["C", 0.6667, 0.1667, 0.2267], ["C", 0.8333, 0.5, 0.2267], ["C", 0.0, 0.8333, 0.2267], ["C", 0.0, 0.3333, 0.2267], ["H", 0.1667, 0.6667, 0.2494], ["H", 0.3333, 0.0, 0.2494], ["H", 0.1667, 0.1667, 0.2494], ["H", 0.3333, 0.5, 0.2494], ["H", 0.5, 0.8333, 0.2494], ["H", 0.5, 0.3333, 0.2494], ["H", 0.6667, 0.6667, 0.2494], ["H", 0.8333, 0.0, 0.2494], ["H", 0.6667, 0.1667, 0.2494], ["H", 0.8333, 0.5, 0.2494], ["H", 0.0, 0.8333, 0.2494], ["H", 0.0, 0.3333, 0.2494], ["N", 0.872, 0.1494, 0.9101], ["Sm", 0.9942, 0.6445, 0.6424], ["O", 0.7223, 0.1745, 0.6731], ["O", 0.3425, 0.6665, 0.9646], ["Lu", 0.8377, 0.3923, 0.7001], ["N", 0.6273, 0.9524, 0.7364], ["Lu", 0.6599, 0.6276, 0.6451], ["Sm", 0.3552, 0.4923, 0.9334], ["O", 0.0471, 0.994, 0.7831], ["O", 0.8087, 0.0155, 0.7914], ["N", 0.9822, 0.9794, 0.7249], ["Sm", 0.8074, 0.0051, 0.6437], ["N", 0.4214, 0.8277, 0.8469], ["N", 0.8886, 0.6032, 0.9138], ["N", 0.6578, 0.3349, 0.96], ["O", 0.6833, 0.3635, 0.6142], ["Sm", 0.0685, 0.1676, 0.9315], ["Lu", 0.0222, 0.1588, 0.8045], ["Lu", 0.8243, 0.8764, 0.7603], ["Sm", 0.6092, 0.5917, 0.8146], ["N", 0.0932, 0.8286, 0.6744], ["O", 0.5617, 0.3955, 0.7898], ["O", 0.3016, 0.9696, 0.9061], ["N", 0.9621, 0.5996, 0.7285], ["Sm", 0.4879, 0.3845, 0.8749], ["O", 0.9715, 0.3203, 0.7209], ["Lu", 0.3423, 0.8102, 0.6404], ["Lu", 0.174, 0.0343, 0.8715], ["O", 0.6857, 0.5184, 0.8494], ["O", 0.2053, 0.2503, 0.6724], ["Lu", 0.6254, 0.9331, 0.8211], ["Sm", 0.5426, 0.7448, 0.709], ["O", 0.4432, 0.8532, 0.6814], ["Sm", 0.7311, 0.5114, 0.7546], ["Lu", 0.0748, 0.2012, 0.7104], ["O", 0.0491, 0.8345, 0.8483], ["O", 0.1537, 0.3291, 0.6149], ["O", 0.0622, 0.1332, 0.8483], ["O", 0.2842, 0.2617, 0.9073], ["N", 0.8238, 0.7079, 0.9648], ["Sm", 0.2035, 0.7408, 0.7027], ["Sm", 0.1891, 0.0336, 0.6468], ["O", 0.4988, 0.7291, 0.7959], ["O", 0.7401, 0.8154, 0.6737], ["Sm", 0.5002, 0.7145, 0.8795], ["O", 0.4696, 0.5355, 0.6761], ["O", 0.7202, 0.8236, 0.8542], ["Sm", 0.0938, 0.511, 0.7549], ["Sm", 0.4092, 0.8642, 0.7655], ["O", 0.3963, 0.1541, 0.8497], ["Lu", 0.5908, 0.1861, 0.6397], ["O", 0.5993, 0.2593, 0.9012], ["O", 0.7116, 0.0965, 0.8527], ["N", 0.836, 0.1927, 0.9631], ["Sm", 0.0693, 0.8159, 0.8034], ["Sm", 0.8191, 0.3308, 0.9254], ["Sm", 0.8929, 0.7629, 0.7004], ["O", 0.9944, 0.0073, 0.6188], ["Lu", 0.2796, 0.4671, 0.6461], ["O", 0.3182, 0.6635, 0.7337], ["Sm", 0.8413, 0.6981, 0.8743], ["O", 0.4821, 0.4982, 0.6165], ["O", 0.668, 0.8249, 0.6167], ["O", 0.5017, 0.9915, 0.6153], ["O", 0.7863, 0.5459, 0.6715], ["O", 0.301, 0.6232, 0.9072], ["Sm", 0.4442, 0.1573, 0.9363], ["Sm", 0.7162, 0.9865, 0.9413], ["O", 0.9869, 0.945, 0.9014], ["O", 0.4325, 0.1512, 0.6726], ["O", 0.172, 0.8229, 0.9639], ["O", 0.54, 0.9079, 0.9093], ["Lu", 0.5462, 0.0645, 0.7058], ["O", 0.809, 0.164, 0.6156], ["N", 0.1744, 0.8358, 0.618], ["O", 0.1714, 0.5974, 0.6623], ["O", 0.1705, 0.3445, 0.9642], ["O", 0.5041, 0.5085, 0.9667], ["O", 0.3582, 0.1649, 0.6156], ["O", 0.6919, 0.6732, 0.7327], ["Lu", 0.4688, 0.1777, 0.8058], ["O", 0.1857, 0.6917, 0.7895], ["N", 0.5608, 0.5698, 0.9052], ["O", 0.8251, 0.7003, 0.7878], ["Lu", 0.6849, 0.5347, 0.9384], ["O", 0.9946, 0.0023, 0.964], ["Sm", 0.3042, 0.6315, 0.8223], ["Sm", 0.5071, 0.0406, 0.8743], ["Lu", 0.3261, 0.801, 0.9309], ["O", 0.4184, 0.5262, 0.8451], ["O", 0.3305, 0.9452, 0.7288], ["Lu", 0.8634, 0.0472, 0.8709], ["O", 0.3065, 0.1686, 0.9664], ["O", 0.5824, 0.0738, 0.7924], ["O", 0.3376, 0.6509, 0.6145], ["O", 0.295, 0.9982, 0.7863], ["O", 0.4938, 0.9933, 0.9628], ["O", 0.8336, 0.6702, 0.6153], ["N", 0.6624, 0.2917, 0.7296], ["Lu", 0.0026, 0.8121, 0.9369], ["Sm", 0.4249, 0.3264, 0.6948], ["N", 0.0018, 0.3251, 0.7835], ["Sm", 0.7733, 0.1718, 0.7618], ["Sm", 0.1996, 0.0363, 0.7467], ["O", 0.2756, 0.2524, 0.7298]]}, "structure_after_r2scan": {"lattice_angstrom": [[9.228, 5.328, 0.0], [-9.228, 5.328, 0.0], [0.0, 0.0, 47.207]], "sites_fractional": [["Si", 0.0023, 0.4998, 0.5718], ["Si", 0.1703, 0.8368, 0.5817], ["Si", 0.0038, 0.0022, 0.5817], ["Si", 0.1673, 0.3321, 0.5804], ["Si", 0.3381, 0.663, 0.5795], ["Si", 0.3405, 0.1691, 0.5808], ["Si", 0.4988, 0.4996, 0.5809], ["Si", 0.6707, 0.8338, 0.5825], ["Si", 0.4999, 0.999, 0.5797], ["Si", 0.6706, 0.3402, 0.5799], ["Si", 0.8376, 0.6722, 0.5802], ["Si", 0.8281, 0.1657, 0.581], ["C", 0.1709, 0.6675, 0.5671], ["C", 0.3354, 0.0004, 0.5667], ["C", 0.17, 0.1672, 0.5676], ["C", 0.3332, 0.4975, 0.5663], ["C", 0.5032, 0.8331, 0.5676], ["C", 0.5036, 0.3371, 0.5669], ["C", 0.6678, 0.667, 0.5677], ["C", 0.8353, 0.0018, 0.5682], ["C", 0.6656, 0.1688, 0.567], ["C", 0.8373, 0.5047, 0.5661], ["C", 0.0033, 0.8363, 0.5673], ["C", 0.9982, 0.3303, 0.5669], ["Si", 0.1678, 0.6676, 0.5264], ["Si", 0.3333, 0.0004, 0.5273], ["Si", 0.1677, 0.1665, 0.5278], ["Si", 0.3339, 0.4992, 0.527], ["Si", 0.5013, 0.8331, 0.5275], ["Si", 0.5001, 0.3336, 0.5274], ["Si", 0.6667, 0.6672, 0.5277], ["Si", 0.8332, 0.9997, 0.528], ["Si", 0.6655, 0.1664, 0.5273], ["Si", 0.8332, 0.5008, 0.526], ["Si", 0.0008, 0.8348, 0.5276], ["Si", 0.9994, 0.3317, 0.5264], ["C", 0.1667, 0.5, 0.514], ["C", 0.3333, 0.8333, 0.514], ["C", 0.1667, 1.0, 0.514], ["C", 0.3333, 0.3333, 0.514], ["C", 0.5, 0.6667, 0.514], ["C", 0.5, 0.1667, 0.514], ["C", 0.6667, 0.5, 0.514], ["C", 0.8333, 0.8333, 0.514], ["C", 0.6667, 1.0, 0.514], ["C", 0.8333, 0.3333, 0.514], ["C", 0.0, 0.6667, 0.514], ["C", 0.0, 0.1667, 0.514], ["Si", 0.1667, 0.5, 0.4738], ["Si", 0.3333, 0.8333, 0.4738], ["Si", 0.1667, 1.0, 0.4738], ["Si", 0.3333, 0.3333, 0.4738], ["Si", 0.5, 0.6667, 0.4738], ["Si", 0.5, 0.1667, 0.4738], ["Si", 0.6667, 0.5, 0.4738], ["Si", 0.8333, 0.8333, 0.4738], ["Si", 0.6667, 1.0, 0.4738], ["Si", 0.8333, 0.3333, 0.4738], ["Si", 0.0, 0.6667, 0.4738], ["Si", 0.0, 0.1667, 0.4738], ["C", 0.1667, 0.6667, 0.4605], ["C", 0.3333, 0.0, 0.4605], ["C", 0.1667, 0.1667, 0.4605], ["C", 0.3333, 0.5, 0.4605], ["C", 0.5, 0.8333, 0.4605], ["C", 0.5, 0.3333, 0.4605], ["C", 0.6667, 0.6667, 0.4605], ["C", 0.8333, 0.0, 0.4605], ["C", 0.6667, 0.1667, 0.4605], ["C", 0.8333, 0.5, 0.4605], ["C", 0.0, 0.8333, 0.4605], ["C", 0.0, 0.3333, 0.4605], ["Si", 0.1667, 0.6667, 0.4205], ["Si", 0.3333, 0.0, 0.4205], ["Si", 0.1667, 0.1667, 0.4205], ["Si", 0.3333, 0.5, 0.4205], ["Si", 0.5, 0.8333, 0.4205], ["Si", 0.5, 0.3333, 0.4205], ["Si", 0.6667, 0.6667, 0.4205], ["Si", 0.8333, 0.0, 0.4205], ["Si", 0.6667, 0.1667, 0.4205], ["Si", 0.8333, 0.5, 0.4205], ["Si", 0.0, 0.8333, 0.4205], ["Si", 0.0, 0.3333, 0.4205], ["C", 1.0, 0.5, 0.4073], ["C", 0.1667, 0.8333, 0.4073], ["C", 0.0, 0.0, 0.4073], ["C", 0.1667, 0.3333, 0.4073], ["C", 0.3333, 0.6667, 0.4073], ["C", 0.3333, 0.1667, 0.4073], ["C", 0.5, 0.5, 0.4073], ["C", 0.6667, 0.8333, 0.4073], ["C", 0.5, 1.0, 0.4073], ["C", 0.6667, 0.3333, 0.4073], ["C", 0.8333, 0.6667, 0.4073], ["C", 0.8333, 0.1667, 0.4073], ["Si", 1.0, 0.5, 0.3672], ["Si", 0.1667, 0.8333, 0.3672], ["Si", 0.0, 0.0, 0.3672], ["Si", 0.1667, 0.3333, 0.3672], ["Si", 0.3333, 0.6667, 0.3672], ["Si", 0.3333, 0.1667, 0.3672], ["Si", 0.5, 0.5, 0.3672], ["Si", 0.6667, 0.8333, 0.3672], ["Si", 0.5, 1.0, 0.3672], ["Si", 0.6667, 0.3333, 0.3672], ["Si", 0.8333, 0.6667, 0.3672], ["Si", 0.8333, 0.1667, 0.3672], ["C", 0.1667, 0.6667, 0.3538], ["C", 0.3333, 0.0, 0.3538], ["C", 0.1667, 0.1667, 0.3538], ["C", 0.3333, 0.5, 0.3538], ["C", 0.5, 0.8333, 0.3538], ["C", 0.5, 0.3333, 0.3538], ["C", 0.6667, 0.6667, 0.3538], ["C", 0.8333, 0.0, 0.3538], ["C", 0.6667, 0.1667, 0.3538], ["C", 0.8333, 0.5, 0.3538], ["C", 0.0, 0.8333, 0.3538], ["C", 0.0, 0.3333, 0.3538], ["H", 0.1667, 0.6667, 0.3311], ["H", 0.3333, 0.0, 0.3311], ["H", 0.1667, 0.1667, 0.3311], ["H", 0.3333, 0.5, 0.3311], ["H", 0.5, 0.8333, 0.3311], ["H", 0.5, 0.3333, 0.3311], ["H", 0.6667, 0.6667, 0.3311], ["H", 0.8333, 0.0, 0.3311], ["H", 0.6667, 0.1667, 0.3311], ["H", 0.8333, 0.5, 0.3311], ["H", 0.0, 0.8333, 0.3311], ["H", 0.0, 0.3333, 0.3311], ["Si", 0.9981, 0.5006, 0.0068], ["Si", 0.1705, 0.8339, 0.9991], ["Si", 0.0002, 0.9991, 0.9996], ["Si", 0.1659, 0.3342, 0.9993], ["Si", 0.3359, 0.662, 0.9994], ["Si", 0.3272, 0.1678, 0.0001], ["Si", 0.4999, 0.4979, 0.0014], ["Si", 0.666, 0.8298, 0.0073], ["Si", 0.5001, 0.0015, 0.9986], ["Si", 0.6638, 0.3306, 0.9967], ["Si", 0.8327, 0.678, 0.999], ["Si", 0.829, 0.1726, 0.9988], ["C", 0.1695, 0.6666, 0.0129], ["C", 0.3336, 0.0008, 0.0127], ["C", 0.1616, 0.1671, 0.0137], ["C", 0.3325, 0.498, 0.0137], ["C", 0.4985, 0.8331, 0.013], ["C", 0.4988, 0.3312, 0.0133], ["C", 0.6645, 0.664, 0.0155], ["C", 0.833, 0.0013, 0.0127], ["C", 0.6633, 0.1667, 0.0133], ["C", 0.8313, 0.5034, 0.0118], ["C", 0.0045, 0.8357, 0.0133], ["C", 0.9997, 0.3342, 0.0136], ["Si", 0.1673, 0.6667, 0.0537], ["Si", 0.3336, 0.0011, 0.0527], ["Si", 0.1661, 0.1667, 0.0532], ["Si", 0.3328, 0.4989, 0.0533], ["Si", 0.4997, 0.8334, 0.0538], ["Si", 0.4996, 0.3319, 0.0528], ["Si", 0.6663, 0.6658, 0.0546], ["Si", 0.8333, 0.0004, 0.0536], ["Si", 0.665, 0.1668, 0.0527], ["Si", 0.8324, 0.5003, 0.0531], ["Si", 0.0017, 0.8343, 0.053], ["Si", 0.9999, 0.3331, 0.0538], ["C", 0.1667, 0.5, 0.0666], ["C", 0.3333, 0.8333, 0.0666], ["C", 0.1667, 1.0, 0.0666], ["C", 0.3333, 0.3333, 0.0666], ["C", 0.5, 0.6667, 0.0666], ["C", 0.5, 0.1667, 0.0666], ["C", 0.6667, 0.5, 0.0666], ["C", 0.8333, 0.8333, 0.0666], ["C", 0.6667, 1.0, 0.0666], ["C", 0.8333, 0.3333, 0.0666], ["C", 0.0, 0.6667, 0.0666], ["C", 0.0, 0.1667, 0.0666], ["Si", 0.1667, 0.5, 0.1067], ["Si", 0.3333, 0.8333, 0.1067], ["Si", 0.1667, 1.0, 0.1067], ["Si", 0.3333, 0.3333, 0.1067], ["Si", 0.5, 0.6667, 0.1067], ["Si", 0.5, 0.1667, 0.1067], ["Si", 0.6667, 0.5, 0.1067], ["Si", 0.8333, 0.8333, 0.1067], ["Si", 0.6667, 1.0, 0.1067], ["Si", 0.8333, 0.3333, 0.1067], ["Si", 0.0, 0.6667, 0.1067], ["Si", 0.0, 0.1667, 0.1067], ["C", 0.1667, 0.6667, 0.12], ["C", 0.3333, 0.0, 0.12], ["C", 0.1667, 0.1667, 0.12], ["C", 0.3333, 0.5, 0.12], ["C", 0.5, 0.8333, 0.12], ["C", 0.5, 0.3333, 0.12], ["C", 0.6667, 0.6667, 0.12], ["C", 0.8333, 0.0, 0.12], ["C", 0.6667, 0.1667, 0.12], ["C", 0.8333, 0.5, 0.12], ["C", 0.0, 0.8333, 0.12], ["C", 0.0, 0.3333, 0.12], ["Si", 0.1667, 0.6667, 0.16], ["Si", 0.3333, 0.0, 0.16], ["Si", 0.1667, 0.1667, 0.16], ["Si", 0.3333, 0.5, 0.16], ["Si", 0.5, 0.8333, 0.16], ["Si", 0.5, 0.3333, 0.16], ["Si", 0.6667, 0.6667, 0.16], ["Si", 0.8333, 0.0, 0.16], ["Si", 0.6667, 0.1667, 0.16], ["Si", 0.8333, 0.5, 0.16], ["Si", 0.0, 0.8333, 0.16], ["Si", 0.0, 0.3333, 0.16], ["C", 1.0, 0.5, 0.1732], ["C", 0.1667, 0.8333, 0.1732], ["C", 0.0, 0.0, 0.1732], ["C", 0.1667, 0.3333, 0.1732], ["C", 0.3333, 0.6667, 0.1732], ["C", 0.3333, 0.1667, 0.1732], ["C", 0.5, 0.5, 0.1732], ["C", 0.6667, 0.8333, 0.1732], ["C", 0.5, 1.0, 0.1732], ["C", 0.6667, 0.3333, 0.1732], ["C", 0.8333, 0.6667, 0.1732], ["C", 0.8333, 0.1667, 0.1732], ["Si", 1.0, 0.5, 0.2133], ["Si", 0.1667, 0.8333, 0.2133], ["Si", 0.0, 0.0, 0.2133], ["Si", 0.1667, 0.3333, 0.2133], ["Si", 0.3333, 0.6667, 0.2133], ["Si", 0.3333, 0.1667, 0.2133], ["Si", 0.5, 0.5, 0.2133], ["Si", 0.6667, 0.8333, 0.2133], ["Si", 0.5, 1.0, 0.2133], ["Si", 0.6667, 0.3333, 0.2133], ["Si", 0.8333, 0.6667, 0.2133], ["Si", 0.8333, 0.1667, 0.2133], ["C", 0.1667, 0.6667, 0.2267], ["C", 0.3333, 0.0, 0.2267], ["C", 0.1667, 0.1667, 0.2267], ["C", 0.3333, 0.5, 0.2267], ["C", 0.5, 0.8333, 0.2267], ["C", 0.5, 0.3333, 0.2267], ["C", 0.6667, 0.6667, 0.2267], ["C", 0.8333, 0.0, 0.2267], ["C", 0.6667, 0.1667, 0.2267], ["C", 0.8333, 0.5, 0.2267], ["C", 0.0, 0.8333, 0.2267], ["C", 0.0, 0.3333, 0.2267], ["H", 0.1667, 0.6667, 0.2494], ["H", 0.3333, 0.0, 0.2494], ["H", 0.1667, 0.1667, 0.2494], ["H", 0.3333, 0.5, 0.2494], ["H", 0.5, 0.8333, 0.2494], ["H", 0.5, 0.3333, 0.2494], ["H", 0.6667, 0.6667, 0.2494], ["H", 0.8333, 0.0, 0.2494], ["H", 0.6667, 0.1667, 0.2494], ["H", 0.8333, 0.5, 0.2494], ["H", 0.0, 0.8333, 0.2494], ["H", 0.0, 0.3333, 0.2494], ["N", 0.904, 0.141, 0.9114], ["Sm", 0.9999, 0.6303, 0.6416], ["O", 0.7547, 0.1773, 0.6727], ["O", 0.3465, 0.6615, 0.9652], ["Lu", 0.8625, 0.3887, 0.6996], ["N", 0.6575, 0.9605, 0.7351], ["Lu", 0.6702, 0.6432, 0.6429], ["Sm", 0.36, 0.4882, 0.9339], ["O", 0.0876, 0.0025, 0.7838], ["O", 0.8432, 0.0119, 0.7917], ["N", 0.0173, 0.9803, 0.7264], ["Sm", 0.8595, 0.04, 0.6474], ["N", 0.4543, 0.8252, 0.846], ["N", 0.9061, 0.5909, 0.9172], ["N", 0.6648, 0.333, 0.9611], ["O", 0.6942, 0.3656, 0.6137], ["Sm", 0.1075, 0.1575, 0.932], ["Lu", 0.0542, 0.1531, 0.8073], ["Lu", 0.8655, 0.8759, 0.7617], ["Sm", 0.6417, 0.5897, 0.8145], ["N", 0.1102, 0.8146, 0.6729], ["O", 0.5859, 0.3839, 0.7902], ["O", 0.3246, 0.9585, 0.9053], ["N", 0.9846, 0.5875, 0.7283], ["Sm", 0.5097, 0.3727, 0.8737], ["O", 0.9821, 0.3053, 0.7229], ["Lu", 0.3504, 0.8164, 0.6402], ["Lu", 0.2094, 0.0229, 0.8733], ["O", 0.7182, 0.5031, 0.8491], ["O", 0.1028, 0.1776, 0.6661], ["Lu", 0.6596, 0.9263, 0.8211], ["Sm", 0.5682, 0.7432, 0.7086], ["O", 0.4638, 0.8544, 0.6801], ["Sm", 0.7639, 0.509, 0.755], ["Lu", 0.0916, 0.1938, 0.7093], ["O", 0.0886, 0.824, 0.8499], ["O", 0.1549, 0.335, 0.6142], ["O", 0.0967, 0.1247, 0.8509], ["O", 0.3119, 0.2309, 0.906], ["N", 0.8209, 0.7124, 0.9651], ["Sm", 0.2246, 0.735, 0.7029], ["Sm", 0.1982, 0.0365, 0.6468], ["O", 0.5304, 0.7231, 0.7959], ["O", 0.7655, 0.8214, 0.6733], ["Sm", 0.5296, 0.7117, 0.8802], ["O", 0.4826, 0.5342, 0.6734], ["O", 0.754, 0.8127, 0.8539], ["Sm", 0.1303, 0.5046, 0.7546], ["Sm", 0.4434, 0.8664, 0.766], ["O", 0.4218, 0.1399, 0.85], ["Lu", 0.6236, 0.1871, 0.6388], ["O", 0.6292, 0.256, 0.9014], ["O", 0.7545, 0.0888, 0.8527], ["N", 0.8321, 0.1839, 0.9641], ["Sm", 0.1094, 0.8184, 0.8037], ["Sm", 0.8416, 0.3298, 0.9258], ["Sm", 0.9141, 0.7641, 0.7001], ["O", 0.0073, 0.0047, 0.6163], ["Lu", 0.2952, 0.4757, 0.6439], ["O", 0.3538, 0.6619, 0.7337], ["Sm", 0.8788, 0.686, 0.8741], ["O", 0.4879, 0.5038, 0.6154], ["O", 0.6815, 0.8316, 0.6172], ["O", 0.5034, 0.9941, 0.6147], ["O", 0.7816, 0.5288, 0.6722], ["O", 0.3165, 0.6261, 0.9065], ["Sm", 0.4571, 0.1559, 0.9362], ["Sm", 0.7555, 0.9761, 0.9432], ["O", 0.0108, 0.9308, 0.9022], ["O", 0.4619, 0.1549, 0.671], ["O", 0.1798, 0.8217, 0.9646], ["O", 0.566, 0.9003, 0.9118], ["Lu", 0.5692, 0.0614, 0.7045], ["O", 0.8128, 0.1679, 0.6152], ["N", 0.1777, 0.8299, 0.617], ["O", 0.1835, 0.5867, 0.6616], ["O", 0.1673, 0.34, 0.9649], ["O", 0.5133, 0.5094, 0.9675], ["O", 0.3597, 0.1724, 0.6147], ["O", 0.7191, 0.6709, 0.7339], ["Lu", 0.5053, 0.1734, 0.8074], ["O", 0.2174, 0.6903, 0.7884], ["N", 0.5671, 0.551, 0.9066], ["O", 0.8647, 0.7038, 0.7885], ["Lu", 0.6942, 0.5284, 0.9396], ["O", 0.9914, 0.9937, 0.9649], ["Sm", 0.326, 0.6195, 0.8224], ["Sm", 0.5456, 0.0379, 0.8749], ["Lu", 0.3484, 0.8033, 0.9315], ["O", 0.4464, 0.5168, 0.8454], ["O", 0.3593, 0.9477, 0.7281], ["Lu", 0.8979, 0.0343, 0.8724], ["O", 0.3047, 0.1667, 0.9662], ["O", 0.6213, 0.0741, 0.7939], ["O", 0.3425, 0.6551, 0.6142], ["O", 0.3364, 0.0034, 0.7864], ["O", 0.4924, 0.9862, 0.964], ["O", 0.8403, 0.6673, 0.6145], ["N", 0.6705, 0.2968, 0.7248], ["Lu", 0.0083, 0.7983, 0.9383], ["Sm", 0.5173, 0.3557, 0.6952], ["N", 0.0494, 0.3255, 0.7862], ["Sm", 0.8116, 0.17, 0.7618], ["Sm", 0.2492, 0.0629, 0.7462], ["O", 0.31, 0.2644, 0.7208]]}, "definitions": "The barrier for holes is the channel's valence edge less the insulator's, and that for electrons is the insulator's conduction edge less the channel's. By our own rule, the glass's valence edge passes over one filled level for every 20 anions, which in oxides usually puts it 0.2 to 0.7 eV under the highest, and with nitrogen can put it further. Its conduction edge passes over up to as many empty levels that are spread over fewer than ten atoms.", "run_times": ["r²SCAN and HSE06 on the channel's crystal in our DFT code (8 atoms): 8 s on 16 vCPUs (Intel Xeon).", "melt, quench and vibrations of the glass with PET-MAD, 6 runs (99 atoms): 1,732 to 2,058 s each on 4 vCPUs (AMD EPYC).", "r²SCAN relaxation of the glass in our DFT code, 6 runs (99 atoms): 402 to 1,537 s each on 16 vCPUs (Intel Xeon).", "levels of the glass in our DFT code, once with HSE06 and twice with dielectric-dependent PBE0, 6 runs (99 atoms): 718 to 1,061 s each on 16 vCPUs (Intel Xeon).", "melt and quench of the insulator on the channel with PET-MAD, 10 runs (273 atoms): 756 to 3,607 s each on 16 vCPUs (AMD EPYC, Intel Xeon).", "r²SCAN relaxation of the stack in our DFT code, 10 runs (369 atoms): 290 to 799 s each on 16 vCPUs (Intel Xeon)."]}